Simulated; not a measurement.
{"step": "TiCl4* + H* → TiCl3* + HCl*", "covered_by": "H*, 24 in the cell, or 17.6 a nm²", "face": "C54-TiSi₂(111)", "about": "Part of a network of reactions for the thermal atomic layer deposition of TiSi2 on itself. The slab was cut from the crystal at rev-vdW-DF2's lattice (a = 4.805, b = 8.267, c = 8.541 Å), and is 6.9 Å thick, with its lowest 42% of atoms held and Si outermost. In rev-vdW-DF2 it had the lowest surface energy of 26 endings of 9 low-index faces that aren't polar, each in its smallest cell, at chemical potentials midway between those of the film's equilibria with its two neighbouring solids. In rev-vdW-DF2's tests of this slab with Cl, CO and an adatom, a finer k-mesh than the energies' moved an energy of adsorption by up to 0.01 eV (1.1%), a wider cell (where the site was the same) by 0.006 eV (0.5%), and more held layers by 0.04 eV (3.5%), where the percentages are of those energies' mean size. The film is taken to be this form of the crystal, though it may grow in another, or be amorphous.", "method": "Plane-wave PAW DFT in our DFT code. rev-vdW-DF2 made the structures and vibrations, from starts that learned potentials proposed, and r²SCAN+rVV10, optB88-vdW and RPBE are single points on those structures. optB88-vdW is close kin to rev-vdW-DF2, so their agreement shows little. RPBE has no dispersion, so it binds large fragments too weakly, to the slab and to each other. A star marks what is adsorbed. Energies are electronic, with no zero-point energy unless they say so. PET-MAD ran with D3 dispersion. The slab is Ti24Si48, with its lowest 30 atoms held, in a cell of 1.36 nm² by 25 Å, with a dipole correction. Its k-mesh is 2×2 shifted for structures and 3×3 for energies, which are extrapolated from a Gaussian smearing of 0.2 eV. Each energy had a search for lower electronic states. rev-vdW-DF2's also tested for a magnet, and the other methods have spin only where it found one. In a bond or a structure the slab's atoms are marked (s) and the layer's (l), and z is from the slab's highest atom under the layer alone. Atoms count as bonded within 1.22 times the sum of their covalent radii plus 0.1 Å, and hollows of different stacking aren't told apart. Wavenumbers are with the slab held still, so by the reduced mass the stretch of a bond to one of its atoms is too low, by up to about half where that atom is much the lighter. The layer is held still too, so the stretch of a heavy atom's bond to one of its light atoms can be several times too low. The layer's copies are spectators, and whatever the equation names is added to them. Every structure has that same count, which stay whole on the slab but are arranged anew, and its energy is taken against the layer alone, as its own search arranged it, which needn't be the lowest way. What is added can squeeze the spectators into the rest of a small cell, which can cost more than on a wide face at this coverage. Only a metal atom that is added, bare or in a complex, may bond to spectators, and not if one of its ligands is their like. Any other bond to one counts as another species, and so as another step. Whether such a layer would form, or last at a process's temperature, isn't tested here. Each reactant and product is at its lowest found, in a cell of its own with the whole layer. But TiCl4* was sought by landing the free molecule, so a lower form may lie behind a barrier. A path may pass through such a form, and the values still count from the given one.", "the_layer_alone_in_rev-vdW-DF2": {"copies_by_their_bonds": {"H to 1 Si and 1 Ti": 13, "H to 1 Si": 8, "H to 2 Ti": 2, "H to 1 Si and 2 Ti": 1}, "it_rebuilds_the_face": "It moves atoms of the slab by up to about 1.5 Å."}, "search": "The learned potential PET-MAD began 18 scans and 40 guesses with the bonds half made, tried tops in 96 further arrangements of the spectators, and refined the lowest. DFT tried 2 of its lowest paths, and a lower one may exist. Moves between sites, of the spectators too, are taken to be faster than the step.", "known_errors": ["Against 15 barriers of small molecules on Ru, Rh, Ir and NiAl, derived from measurements (three are those of functionals that match molecular beams, one of them RPBE), the mean absolute error was 0.41 eV (46% of the mean size) in rev-vdW-DF2, 0.50 (55%) in r²SCAN+rVV10, 0.35 (39%) in optB88-vdW and 0.16 (18%) in RPBE. On average rev-vdW-DF2 put the 7 from the gas 0.56 eV (77%) too low, the 5 splittings on the surface 0.29 eV (31%) too low and the 3 recombinations 0.28 eV (22%) too high. In rev-vdW-DF2, 29 differences between them of over 0.2 eV (0.87 on average) were 58% off, and 86% had the right sign. So rev-vdW-DF2 missed our pass mark (0.2 eV and 25%, with differences under 50% off and 85% right in sign). RPBE met it. Trends between faces are barely tested. No measured case had a halogen, a precursor or a large ligand, or was on Mo or a silicide.", "In all 26 whole reactions that were checked against tabulated enthalpies (of metal halides, carbonyls and RuO₄), all four methods put the way from the gaseous precursor to the film too far uphill, by a mean 1.6 to 1.9 eV a molecule (47% to 57% of the mean size). Their spread doesn't show this error, and how it's shared among the steps is unknown.", "That check is of clean faces. Among spectators only two values were checked, water's binding among O on Ru and CO's barrier to burning among O on Rh (with 0.44 of a layer, against the measured 0.5), and the mean absolute error was 0.18 eV (20% of the mean size) in rev-vdW-DF2, 0.33 (37%) in r²SCAN+rVV10, 0.18 (21%) in optB88-vdW and 0.27 (30%) in RPBE. These are too few for a pass.", "A lower arrangement may exist. A fragment that is no step's reactant has seldom had such a start.", "Of 161 random states and tops on covered faces, a search twice as long from another seed found one lower by over 0.1 eV for 29 (18%), by 1.12 eV at most, and only a higher one for 25. It found one for 1 of the 2 that had none.", "In 14 random cases with no spin in the narrower cells, VASP's r²SCAN+rVV10 gave the saddles' heights over their two ends within 0.008 eV of this program's on average (1.0% of their mean size), and 0.04 eV at worst."], "outcome": "The top is a saddle that was converged on DFT's forces, with a negative curvature along its mode. DFT relaxations from its two sides gave the structures before and after it. Those could stop at 0.05 eV/Å, so either may be a shelf and no true minimum.", "top_above_the_reactants_eV": {"covered": {"rev-vdW-DF2": 1.92, "r²SCAN+rVV10": 2.09, "optB88-vdW": 2.0, "RPBE": 2.09, "range": "0.17 eV, 8% of their mean size (0.17 eV without RPBE)"}, "clean": {"rev-vdW-DF2": 1.26, "r²SCAN+rVV10": 1.29, "optB88-vdW": 1.26, "RPBE": 0.98}}, "rise_of_the_top_from_the_clean_face_eV": {"rev-vdW-DF2": 1.04, "r²SCAN+rVV10": 1.14, "optB88-vdW": 1.01, "RPBE": 0.86, "range": "0.28 eV, 28% of their mean size (0.13 eV without RPBE)", "signs": "agree"}, "rates": {"about": "By transition-state theory, at kT/h over the highest in free energy of the top and the two sides, with no tunnelling, diffusion or count of equivalent paths. Where two fragments meet, a constant is per site, and is to be multiplied by both coverages. The adsorbate's atoms vibrate harmonically on a rigid slab, with imaginary modes and those under 50 cm⁻¹ raised to that, which understates the entropy of what is loosely bound. They leave out the layer's own vibrations and the entropy of its arrangements. The products apart have no energy here, so no rise to them is counted.", "°C": [200, 300, 400], "forward": {"rev-vdW-DF2_zero_point_change_to_the_top_eV": -0.04, "rev-vdW-DF2_prefactor_over_the_top_at_300_°C_per_s": "1.0e+13", "log10_rate_constant_per_s": {"rev-vdW-DF2": [-7.0, -3.4, -0.9], "r²SCAN+rVV10": [-8.8, -4.9, -2.2], "optB88-vdW": [-7.9, -4.2, -1.6], "RPBE": [-8.8, -4.9, -2.2], "range": [1.8, 1.5, 1.3], "range_without_RPBE": [1.8, 1.5, 1.3]}}}, "in_rev-vdW-DF2": {"apart": {"TiCl4*": "no bond to the slab", "H*": "H to 1 Si and 1 Ti"}, "along_the_path": {"before": {"eV_against_the_top_on_the_structures_mesh": -1.25, "parting_Ti1–Cl4_Å": 2.21, "forming_Cl4–H6_Å": 3.18, "bonded": "Ti to 1 Si; H to 1 Si"}, "top": {"eV_against_the_top_on_the_structures_mesh": 0.0, "parting_Ti1–Cl4_Å": 3.38, "forming_Cl4–H6_Å": 1.34, "bonded": "Ti to 1 Si"}, "after": {"eV_against_the_top_on_the_structures_mesh": -0.19, "parting_Ti1–Cl4_Å": 4.73, "forming_Cl4–H6_Å": 1.3, "bonded": "Ti to 1 Si"}}, "at_the_top": {"bonds_to_the_slab_Å": {"Ti1–Si(s)": [2.61]}, "own_bonds_Å": {"Ti1–Cl2": 2.19, "Ti1–Cl3": 2.2, "Ti1–Cl5": 2.2, "Cl4–H6": 1.34}, "bader_charge_e": 0.06, "bader_charges_e": {"Ti1": 1.73, "Cl2": -0.51, "Cl3": -0.52, "Cl4": -0.35, "Cl5": -0.54, "H6": 0.24}, "work_function_eV": {"the_layer_alone": 4.68, "with_it": 5.14}, "wavenumbers_cm-1": "56i 19 26 34 51 59 85 91 103 130 138 191 370 380 447 451 483 2105", "to_the_nearest_spectators_Å": ["H6–H(l) 2.83", "Cl4–H(l) 2.85", "Cl2–H(l) 2.91"], "structure_Å": "Ti1 0.00 0.00 2.63; Cl2 0.08 2.17 2.91; Cl3 -1.82 -0.63 3.67; Cl4 -0.14 -3.37 2.53; Cl5 2.07 -0.71 2.91; H6 -0.42 -3.32 1.22; Si(s) -0.49 -0.12 0.07; H(l) -1.39 -4.95 -0.89; H(l) 1.18 -4.54 0.29; H(l) 0.95 3.03 0.27"}}, "notes": ["TiCl4* is bound differently on the clean face (Ti to 2 Si and 1 Ti; Cl to 1 Ti (×2)), so the two faces' values are of unlike states."], "doubts": ["Some of these results are doubtful; see the notes after them."], "notes_on_the_results": {"doubts": ["TiCl4*, with the layer, moves an atom of the slab by about 1.48 Å, so it doesn't simply lie on the face as that was cut.", "H*, with the layer, moves an atom of the slab by about 1.49 Å, so it doesn't simply lie on the face as that was cut.", "The top, with the layer, moves an atom of the slab by about 1.48 Å, so it doesn't simply lie on the face as that was cut."]}, "run_times": ["a search for a fragment's layers with the learned potential PET-MAD (104 atoms): 2,263 s on 16 vCPUs (AMD EPYC).", "anneals by molecular dynamics, and relaxations with a learned potential, and not DFT (96 atoms): 98 s on one shared H100.", "relaxations with a learned potential, and not DFT (96 atoms): 1 s on one shared H100.", "rev-vdW-DF2 relaxation of a slab in our DFT code, 5 runs (96 atoms): 48 to 118 s each on 16 vCPUs (AMD EPYC).", "rev-vdW-DF2 single point on a slab in our DFT code, with a search for lower electronic states, 4 runs (96 to 102 atoms): 20 to 340 s each on 16 vCPUs (AMD EPYC, Intel Xeon).", "a search for a fragment's poses with the learned potential PET-MAD (77 atoms): 620 s on 16 vCPUs (AMD EPYC).", "a search for a step's saddles with the learned potential PET-MAD, 2 runs (78 to 102 atoms): 3,083 to 3,482 s each on 16 vCPUs (AMD EPYC).", "a search for a fragment's poses among spectators with the learned potential PET-MAD (101 atoms): 1,857 s on 16 vCPUs (AMD EPYC).", "rev-vdW-DF2 search for a saddle and its ends in our DFT code, with the learned potential PET-MAD choosing the steps (102 atoms): 809 s on 16 vCPUs (AMD EPYC).", "r²SCAN+rVV10 single point on a slab in our DFT code, with a search for lower electronic states, 2 runs (96 to 102 atoms): 122 to 171 s each on 16 vCPUs (AMD EPYC, Intel Xeon).", "optB88-vdW single point on a slab in our DFT code, with a search for lower electronic states, 2 runs (96 to 102 atoms): 31 to 45 s each on 16 vCPUs (Intel Xeon).", "RPBE single point on a slab in our DFT code, with a search for lower electronic states, 2 runs (96 to 102 atoms): 43 to 60 s each on 16 vCPUs (Intel Xeon).", "rev-vdW-DF2 force constants of an adsorbate by finite differences in our DFT code (102 atoms): 1,468 s on 16 vCPUs (Intel Xeon)."]}